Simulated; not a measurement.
{"formula": "LaScZn4", "space_group": "P6/mmm", "property": "Bader charges", "method": {"name": "r²SCAN, with Bader's analysis of the density", "program": "our DFT code", "known_error": "In our tests on over 100 crystals, our DFT code's and VASP's mean charges of an element differed by 0.01 e in the median, and by about 0.3 e at most, in perchlorates, where our DFT code's match a calculation with all the electrons."}, "notes": ["A Bader charge is not an oxidation state: in a salt it's usually smaller, and in an alloy it also counts how the atoms share the space.", "Our own script averages the atoms' charges, and gives any maximum of the density on a bond between two like atoms of a non-metal or metalloid to those atoms.", "Electrons between the atoms, as in an electride, count as an atom's unless the density has a maximum there."], "values": {"mean_charges_e": {"La": 1.48, "Sc": 1.52, "Zn": -0.75}, "mean_basin_volumes_Å3": {"La": 25.0, "Sc": 11.7, "Zn": 21.0}}, "structure": {"cell": {"a": 4.382, "c": 7.272}, "sites": [["La", "1a", 0, 0, 0], ["Sc", "1b", 0, 0, 0.5], ["Zn", "4h", "1/3", "2/3", 0.3035]], "relaxed_in": "r²SCAN", "starting_structure": "a calculated one from the Alexandria database"}, "ground_state": {"method": "r²SCAN", "program": "our DFT code", "energy_above_hull_meV_per_atom": 0, "magnetic_order": "none"}, "run_times": {"this_property": ["Our DFT code, r²SCAN single point with Bader charges (6 atoms, 847 k-points): 14 s on 4 vCPUs (AMD EPYC)."]}}